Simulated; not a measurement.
{"material": "amorphous SiO₂/largely crystalline HfO₂ with an oxide layer of Pm", "family": "dipole layers between amorphous silica and largely crystalline hafnia", "design": {"dopant": "Pm", "codopant": null, "share": 50}, "added_cations_1e14_per_cm2": {"Pm": 7.26}, "method": "Learned potentials made this structure. NEP89 quenched the two films, and PET-MAD relaxed them, and then, with every mass set to 25 u, melted the middle of the stack at 5000 K, held it at 3200 K for 4.5 ps, cooled it to 1400 K in 9 ps and then to 100 K, and relaxed it. r²SCAN in our DFT code at 500 eV (PAW, Γ point, dipole correction) then relaxed it for up to 12 steps, towards 0.12 eV/Å. Atoms tagged 0 stayed where the potentials put them, and those tagged 2 moved as one body. The undoped stacks' and crystalline oxides' values were calculated beforehand in our DFT code, with the same PAW files. A threshold shift is the vacuum step of a blank, which is the same stack with a layer of HfO₂, less this stack's. The learned potential is poor for open 4f shells, so it melted La in place of Pm, and only the DFT relaxation tells the two apart. There Pm is trivalent, with its 4f electrons held in the core, so their levels are left out of the gap.", "check_against_measurements": "This method missed its check: for six elements, differences between mean shifts were 0.32 V off, where 0.25 was allowed and predicting no change gives 0.44. That supports a large change's direction, and not its size. The other quantities are unchecked. No measured shift was compared for Pm.", "limits": "There is no silicon channel, gate metal or fixed charge, and the layer was put at the interface by hand. The potentials have no explicit long-range electrostatics. PET-MAD's energies favour large dipoles more than r²SCAN's do, so it probably exaggerates differences between layers. The slab's free faces can set its gap. The melt's height is fixed by an assumed volume for each oxide, which the added thickness mostly repeats.", "note": "This is one small glass. Its step scatters from glass to glass by 0.6 to 1.2 V, depending on the layer, so only the mean of many is a prediction. A state's shares are as our DFT code divides it among the atoms, and another division would give other shares.", "caution": "Some of these results are doubtful; see the notes after them.", "zero_of_the_shifts": "The blank only adds HfO₂ to HfO₂, which should shift nothing, yet its vacuum step lies 0.26 ± 0.05 V from that of the stack with no layer, for an unknown cause. So the zero of these shifts is unsure by about that much, and those from the blank were mostly more negative than the measured ones.", "threshold_shift_of_all_cells_V": {"mean": -0.532, "standard_error": 0.08, "cells": 127, "mean_from_the_stack_with_no_layer": -0.267}, "r2SCAN": {"vacuum_step_hafnia_less_silica_eV": -0.464, "slab_gap_eV": 4.171, "highest_filled_state_shares": {"O": 0.95, "Si": 0.01, "Hf": 0.0, "Pm": 0.04}, "lowest_empty_state_shares": {"O": 0.65, "Si": 0.16, "Hf": 0.03, "Pm": 0.16}, "threshold_shift_V": -0.964, "largest_force_left_eV_per_angstrom": 0.05, "dopants": {"Pm": {"effective_coordination_number": 5.27, "oxygen_bond_angstrom": 2.359, "share_of_its_oxygens_on_Si": 0.54, "share_of_its_oxygens_on_Hf": 0.43}}, "Si_O_Si_bridges": 41, "oxygens_on_one_Si": 14, "O_O_bonds": 0}, "structure_from_the_learned_potentials": {"cell_angstrom": [10.5, 10.5, 29.0], "elements": "O Si Si Si O O O Si O O O Si Si O Si O Si Si Si O Si O O Si O O O Si Si O O O O O Si O O Si O O Si O O O O Si O O Si O O O O Si O Si O O O Si Si O O Si O O O O O O O O O O O O O O O Hf O O O Hf O O O Hf O O Hf O Hf O O O O Hf O O O Hf O O Hf O O Hf Hf Hf O O O Hf O Hf O O O O O Hf Hf Hf Hf O O O Hf Hf O O Hf O O O Hf Hf Hf O Hf O O O O Pm Pm O O O Pm O O Pm O Pm O Pm O Pm O O O Pm", "tags": "00111100000110111001000110100110001110100111110011010100111110001101111012212111111212121221211121122221122121122121221212122111122212221121222111111111111111111111", "positions_angstrom": [[3.377, 3.662, 5.683], [4.443, 4.417, 6.667], [7.061, 6.415, 8.922], [0.186, 9.499, 16.536], [7.504, 7.168, 12.41], [3.127, 4.698, 13.2], [4.053, 10.207, 8.132], [3.452, 9.07, 7.129], [10.32, 10.194, 5.497], [0.429, 7.787, 6.78], [9.6, 4.135, 6.994], [2.777, 10.222, 11.806], [4.719, 0.368, 9.447], [0.727, 4.237, 5.039], [6.066, 1.487, 15.398], [4.069, 1.817, 9.567], [0.975, 7.747, 11.151], [1.226, 7.245, 8.128], [0.24, 4.218, 8.113], [0.38, 9.168, 18.144], [5.361, 7.169, 6.611], [0.87, 9.965, 7.952], [9.397, 2.346, 5.006], [8.602, 6.643, 11.392], [0.883, 1.272, 9.682], [4.699, 8.564, 6.225], [8.123, 2.38, 10.625], [9.644, 3.925, 5.408], [10.428, 0.563, 8.627], [1.529, 9.246, 11.51], [9.03, 0.196, 9.384], [4.219, 6.012, 6.544], [7.773, 5.666, 7.639], [6.551, 6.678, 5.619], [1.309, 2.271, 10.847], [4.569, 3.96, 10.891], [10.011, 3.796, 9.45], [0.819, 9.331, 6.451], [7.58, 1.992, 15.65], [2.749, 7.837, 7.966], [1.814, 3.294, 5.886], [8.267, 7.066, 9.817], [10.06, 7.318, 11.846], [3.431, 10.03, 13.242], [5.785, 0.861, 13.904], [3.21, 6.245, 12.777], [6.019, 4.172, 6.274], [0.948, 5.666, 8.224], [7.793, 0.752, 10.334], [6.335, 0.528, 9.5], [9.992, 1.498, 7.373], [2.051, 6.678, 11.695], [1.41, 1.772, 5.476], [3.745, 3.379, 9.633], [2.364, 9.515, 6.001], [7.235, 5.285, 6.129], [2.999, 7.046, 14.173], [2.266, 1.309, 11.788], [0.725, 7.766, 9.57], [9.279, 3.516, 10.866], [5.558, 5.149, 11.501], [4.112, 3.984, 8.192], [5.928, 7.349, 8.139], [10.37, 1.303, 5.792], [6.313, 5.533, 10.08], [0.046, 2.84, 11.697], [1.483, 3.366, 7.484], [7.612, 10.417, 11.664], [4.101, 10.058, 10.778], [6.178, 4.434, 12.794], [2.207, 3.461, 10.196], [8.346, 4.826, 5.013], [8.707, 1.465, 20.279], [3.452, 5.351, 22.177], [10.451, 0.1, 22.174], [5.221, 4.018, 20.03], [6.951, 7.878, 21.986], [3.393, 6.74, 18.288], [3.406, 1.498, 18.388], [3.469, 8.095, 19.808], [5.227, 6.751, 20.241], [1.661, 1.488, 20.306], [1.778, 9.272, 20.136], [10.452, 3.877, 23.562], [1.706, 6.718, 20.285], [8.7, 2.583, 23.934], [0.7, 8.351, 15.554], [1.702, 1.214, 22.456], [8.72, 4.01, 20.237], [5.201, 7.836, 23.942], [3.452, 3.876, 23.559], [6.956, 1.461, 18.419], [5.204, 1.213, 22.456], [7.103, 6.813, 18.41], [8.848, 4.966, 11.469], [7.061, 4.269, 18.288], [3.45, 2.624, 21.973], [8.572, 0.239, 18.48], [5.187, 1.499, 20.276], [1.706, 5.023, 23.993], [3.452, 0.098, 22.17], [8.702, 6.469, 22.474], [1.701, 2.583, 23.927], [10.419, 6.606, 18.405], [1.691, 5.444, 18.488], [8.702, 10.28, 23.99], [10.453, 5.353, 22.181], [6.948, 8.174, 19.888], [10.451, 9.133, 23.569], [1.794, 0.205, 18.664], [1.683, 3.981, 19.908], [5.202, 2.582, 23.928], [10.444, 2.628, 21.975], [8.736, 5.39, 18.781], [5.202, 5.022, 23.992], [0.031, 8.027, 19.869], [10.443, 7.88, 21.987], [8.699, 7.837, 23.948], [3.458, 9.467, 18.104], [6.95, 2.626, 21.974], [3.556, 4.256, 18.137], [8.701, 1.216, 22.459], [6.95, 2.879, 19.87], [5.204, 6.465, 22.47], [6.953, 3.875, 23.562], [5.29, 0.476, 16.449], [8.789, 9.254, 19.848], [1.474, 5.154, 16.446], [5.167, 0.274, 18.526], [3.452, 9.131, 23.565], [6.954, 5.351, 22.178], [1.703, 10.278, 23.987], [10.416, 2.782, 19.846], [5.201, 10.278, 23.988], [1.699, 7.837, 23.94], [8.704, 5.024, 23.994], [5.288, 5.483, 18.516], [3.482, 2.918, 19.822], [6.952, 9.131, 23.568], [6.876, 9.449, 18.193], [1.702, 6.466, 22.47], [6.953, 0.098, 22.174], [3.45, 7.876, 21.985], [8.737, 6.746, 20.366], [5.268, 2.973, 15.28], [0.527, 2.694, 16.017], [0.107, 6.177, 14.78], [5.483, 8.506, 14.792], [9.105, 9.914, 16.556], [10.256, 4.047, 18.186], [6.004, 9.144, 12.67], [10.423, 1.342, 18.339], [9.762, 4.033, 14.758], [7.414, 4.265, 14.966], [8.539, 6.31, 15.691], [7.112, 7.953, 16.253], [2.495, 2.722, 14.96], [4.057, 2.459, 13.282], [1.337, 0.189, 16.437], [3.358, 9.137, 15.444], [4.644, 6.473, 11.959], [5.558, 5.787, 16.492], [5.174, 9.276, 20.012], [3.625, 4.796, 15.638]]}, "structure_after_r2SCAN": {"cell_angstrom": [10.5, 10.5, 29.0], "elements": "O Si Si Si O O O Si O O O Si Si O Si O Si Si Si O Si O O Si O O O Si Si O O O O O Si O O Si O O Si O O O O Si O O Si O O O O Si O Si O O O Si Si O O Si O O O O O O O O O O O O O O O Hf O O O Hf O O O Hf O O Hf O Hf O O O O Hf O O O Hf O O Hf O O Hf Hf Hf O O O Hf O Hf O O O O O Hf Hf Hf Hf O O O Hf Hf O O Hf O O O Hf Hf Hf O Hf O O O O Pm Pm O O O Pm O O Pm O Pm O Pm O Pm O O O Pm", "tags": "00111100000110111001000110100110001110100111110011010100111110001101111012212111111212121221211121122221122121122121221212122111122212221121222111111111111111111111", "positions_angstrom": [[3.377, 3.662, 5.683], [4.443, 4.417, 6.667], [7.091, 6.433, 8.906], [0.392, 9.516, 15.953], [7.564, 7.197, 12.44], [3.206, 4.698, 12.884], [4.053, 10.207, 8.132], [3.452, 9.07, 7.129], [10.32, 10.194, 5.497], [0.429, 7.787, 6.78], [9.6, 4.135, 6.994], [2.784, 10.185, 11.773], [4.74, 0.343, 9.443], [0.727, 4.237, 5.039], [6.194, 1.483, 14.869], [4.1, 1.793, 9.558], [0.97, 7.785, 11.105], [1.226, 7.245, 8.128], [0.24, 4.218, 8.113], [0.494, 9.313, 17.603], [5.361, 7.169, 6.611], [0.87, 9.965, 7.952], [9.397, 2.346, 5.006], [8.624, 6.646, 11.395], [0.891, 1.273, 9.675], [4.699, 8.564, 6.225], [8.162, 2.328, 10.66], [9.644, 3.925, 5.408], [10.428, 0.563, 8.627], [1.478, 9.298, 11.448], [9.03, 0.176, 9.338], [4.219, 6.012, 6.544], [7.773, 5.666, 7.639], [6.551, 6.678, 5.619], [1.338, 2.252, 10.846], [4.667, 3.918, 10.82], [10.012, 3.77, 9.439], [0.819, 9.331, 6.451], [7.718, 1.942, 15.087], [2.749, 7.837, 7.966], [1.814, 3.294, 5.886], [8.264, 7.104, 9.828], [10.114, 7.265, 11.849], [3.489, 9.881, 13.148], [5.811, 0.908, 13.374], [3.316, 6.257, 12.559], [6.019, 4.172, 6.274], [0.948, 5.666, 8.224], [7.845, 0.696, 10.359], [6.35, 0.479, 9.564], [9.992, 1.498, 7.373], [2.124, 6.767, 11.569], [1.41, 1.772, 5.476], [3.772, 3.352, 9.614], [2.364, 9.515, 6.001], [7.235, 5.285, 6.129], [3.238, 6.954, 14.008], [2.316, 1.285, 11.77], [0.669, 7.786, 9.536], [9.296, 3.495, 10.87], [5.632, 5.142, 11.408], [4.112, 3.984, 8.192], [5.928, 7.349, 8.139], [10.37, 1.303, 5.792], [6.397, 5.463, 9.996], [0.084, 2.838, 11.684], [1.483, 3.366, 7.484], [7.771, 10.268, 11.624], [4.1, 10.013, 10.733], [6.253, 4.485, 12.712], [2.25, 3.437, 10.201], [8.346, 4.826, 5.013], [9.006, 1.501, 19.659], [3.737, 5.394, 21.555], [10.736, 0.143, 21.552], [5.54, 4.053, 19.406], [7.235, 7.922, 21.364], [3.668, 6.801, 17.626], [3.671, 1.528, 17.809], [3.73, 8.124, 19.204], [5.455, 6.781, 19.649], [1.912, 1.522, 19.69], [2.028, 9.306, 19.517], [10.736, 3.92, 22.94], [2.011, 6.76, 19.682], [8.985, 2.626, 23.312], [0.922, 8.281, 15.097], [1.986, 1.257, 21.834], [8.98, 4.067, 19.509], [5.485, 7.879, 23.32], [3.737, 3.919, 22.937], [7.245, 1.456, 17.829], [5.488, 1.256, 21.834], [7.275, 6.842, 17.855], [8.865, 4.968, 11.428], [7.334, 4.262, 17.56], [3.735, 2.668, 21.351], [8.861, 0.232, 17.871], [5.466, 1.547, 19.669], [1.99, 5.067, 23.371], [3.736, 0.141, 21.548], [8.986, 6.512, 21.852], [1.985, 2.626, 23.305], [10.767, 6.688, 17.803], [1.969, 5.466, 17.953], [8.986, 10.323, 23.368], [10.737, 5.396, 21.559], [7.21, 8.219, 19.302], [10.735, 9.176, 22.947], [2.039, 0.26, 18.072], [1.971, 4.014, 19.36], [5.486, 2.625, 23.306], [10.729, 2.672, 21.353], [9.02, 5.5, 17.986], [5.487, 5.066, 23.37], [0.28, 8.076, 19.273], [10.727, 7.923, 21.365], [8.983, 7.88, 23.326], [3.692, 9.498, 17.548], [7.235, 2.67, 21.352], [3.817, 4.301, 17.578], [8.986, 1.259, 21.837], [7.268, 2.922, 19.227], [5.488, 6.508, 21.848], [7.238, 3.918, 22.94], [5.468, 0.469, 15.921], [9.022, 9.302, 19.29], [1.728, 5.134, 15.907], [5.442, 0.309, 17.948], [3.736, 9.175, 22.943], [7.238, 5.395, 21.556], [1.987, 10.322, 23.365], [10.671, 2.852, 19.234], [5.485, 10.321, 23.366], [1.983, 7.88, 23.318], [8.988, 5.068, 23.372], [5.567, 5.515, 17.934], [3.774, 2.948, 19.226], [7.236, 9.174, 22.946], [7.153, 9.441, 17.558], [1.986, 6.509, 21.848], [7.237, 0.141, 21.552], [3.734, 7.919, 21.363], [9.017, 6.783, 19.698], [5.413, 2.972, 14.878], [0.75, 2.749, 15.566], [0.25, 6.097, 14.56], [5.683, 8.537, 14.533], [9.308, 9.887, 15.9], [10.611, 4.119, 17.586], [6.001, 9.176, 12.471], [10.676, 1.448, 17.681], [9.86, 4.026, 14.416], [7.531, 4.21, 14.834], [8.862, 6.122, 15.832], [7.366, 7.895, 15.781], [2.702, 2.749, 14.59], [4.159, 2.512, 12.955], [1.571, 0.171, 15.848], [3.531, 8.947, 15.213], [4.728, 6.508, 11.725], [5.84, 5.79, 15.901], [5.445, 9.311, 19.414], [3.852, 4.779, 15.204]]}, "notes_on_the_results": {"known_limit": "Where our DFT code holds a lanthanide's 4f shell in the core, it uses pslibrary's PAW files with an added f projector. That projector was set by agreement with VASP, so a repeat in VASP isn't wholly independent. "}, "run_times": ["melt and quench of 2 cells with the learned potential PET-MAD, 64 runs (164 atoms): 2,072 to 5,028 s each on 4 vCPUs (AMD EPYC, Intel Xeon).", "r²SCAN relaxation in our DFT code, 128 runs (164 atoms): 156 to 1,005 s each on 16 vCPUs (AMD EPYC, Intel Xeon).", "HSE06 single point in our DFT code, 4 runs (164 atoms): 430 to 716 s each on 16 vCPUs (AMD EPYC, Intel Xeon)."]}